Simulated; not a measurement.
{"formula": "Y4GaCTe", "space_group": "Cmcm", "property": "electric field gradients and quadrupole couplings", "method": {"name": "r²SCAN", "program": "dft", "known_error": "In our tests on 74 crystals, 83 quadrupole couplings of various elements lay typically 10% from the measured ones, and within 25% four times in five, though small ones can be far off."}, "notes": ["The gradients are for atoms at rest. Vzz is the tensor's principal value of largest size. A coupling is the size of eQVzz/h, for the isotope's tabulated quadrupole moment Q (Stone, IAEA, INDC(NDS)-0833, 2021). A site's number counts its element's sites in the structure's order.", "Spin–orbit coupling is left out, which can move the gradients at and beside Te. In our tests it moved some heavy elements' by next to nothing, and Bi's in Bi₂Se₃ by over half."], "caution": "Some of these results are doubtful; see the notes after them.", "values": {"sites": {"Y1": {"Vzz_1e21_V_per_m2": -14.1, "asymmetry": 0.68}, "Y2": {"Vzz_1e21_V_per_m2": -11.4, "asymmetry": 0.93}, "Y3": {"Vzz_1e21_V_per_m2": -26.2, "asymmetry": 0.46}, "Ga": {"Vzz_1e21_V_per_m2": -2.76, "asymmetry": 0.13, "Vzz_axis": "along b (towards a neighbouring Y)", "isotope": "69Ga", "quadrupole_coupling_size_MHz": 11.4, "highest_NQR_line_MHz": 5.73}, "C": {"Vzz_1e21_V_per_m2": 0.96, "asymmetry": 0.06}, "Te": {"Vzz_1e21_V_per_m2": -9.33, "asymmetry": 0.43}}}, "structure": {"cell": {"a": 6.716, "b": 15.424, "c": 6.752}, "sites": [["Y", "4c", 0, 0.0813, 0.25], ["Y", "4c", 0, 0.4071, 0.25], ["Y", "8d", 0.25, 0.25, 0], ["Ga", "4c", 0, 0.8848, 0.25], ["C", "4c", 0, 0.2461, 0.25], ["Te", "4c", 0, 0.6074, 0.25]], "relaxed_in": "r²SCAN", "starting_structure": "a calculated one from the Alexandria database"}, "ground_state": {"method": "r²SCAN", "program": "dft", "energy_above_hull_meV_per_atom": 100, "magnetic_order": "none"}, "notes_on_the_results": {"notes": ["By Löwdin's projections, Ga's p orbital along the axis of Vzz holds 0.98 electrons, and the two across it 0.94 each on average. These counts move charge from anions to cations, so they compare only between sites with like neighbours, and to about 0.03 electron. In our tests an imbalance of under 0.2 electron followed the gradient poorly.", "At Y1, Y2, Y3, C and Te, a coarser mesh of k-points may change the gradient by up to a quarter, or by 0.04 × 10²¹ V/m² where it is small.", "Where the asymmetry is near 1, Vzz's sign and axis say little."]}, "run_times": {"this_property": ["r²SCAN single point with electric field gradients, 2 runs (14 atoms): 8 s (288 k-points) and 20 s (640 k-points) on 16 vCPUs (AMD EPYC).", "r²SCAN single point (14 atoms, 288 k-points): 19 s on 16 vCPUs (AMD EPYC).", "Together these used 13 vCPU-minutes."]}}